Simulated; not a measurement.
{"formula": "CsAgNpSe3", "space_group": "Cmcm", "property": "refractive index and optical absorption", "method": {"name": "r²SCAN+rVV10 by independent particles, moved to HSE06's gap, without excitons, local fields, phonons or spin–orbit coupling", "program": "dft", "known_error": "We have no test on magnets, and in our tests on 54 other crystals with direct gaps over 1.2 eV, it missed the refractive index measured below the gap by 3% on average."}, "notes": ["Spin–orbit coupling, which is left out, splits a partly filled f shell, and may change the gap and this spectrum markedly.", "The onsets share the error of HSE06's gap. We have no test on such magnets, and in our tests on four magnetic dioxides of actinides HSE06 missed the measured gap by 0.3 eV on average.", "Coordinates of k are in the reciprocal axes of the conventional cell.", "The remaining notes are on the crystal's structure and ground state.", "A partly filled 5f shell has several states in r²SCAN, and a calculation can end in one that is up to 0.1 eV per atom above the lowest, with another gap and another ranking of the magnetic orders.", "The ground state's moments on neptunium are the spins alone, without the orbital moments that spin–orbit coupling brings. The real moments on neptunium, and their order, may be quite different, or they may vanish.", "r²SCAN puts the filled 5f levels of neptunium too high and the empty ones too low, so the real gap may be much wider than r²SCAN's.", "With spin–orbit coupling a gap in r²SCAN+rVV10 is usually too narrow, so it needn't be nearer the real one than the gap without.", "r²SCAN+rVV10 can choose the wrong magnetic order, or give one to a crystal that really has none."], "caution": "Some of these results are doubtful; see the notes after them.", "structure": {"cell": {"a": 4.237, "b": 15.598, "c": 10.841}, "sites": [["Cs", "4c", 0, 0.255, 0.25], ["Ag", "4c", 0, 0.5421, 0.25], ["Np", "4a", 0, 0, 0], ["Se", "4c", 0, 0.9409, 0.25], ["Se", "8f", 0, 0.3795, 0.5395]], "relaxed_in": "r²SCAN+rVV10", "starting_structure": "a guess, made by putting other elements into another crystal's structure, and relaxing or resizing it with learned potentials"}, "values": {"refractive_index_at_long_wavelengths": 2.51, "electronic_permittivity": 6.32, "refractive_index_at_589_nm": 3.14, "refractive_index_at_589_nm_by_polarisation": {"along a": 2.98, "along b": 2.56, "along c": 3.89}, "birefringence_at_long_wavelengths": 0.34, "birefringence_at_589_nm": 1.326, "abbe_number": null, "onset_of_direct_absorption_at_1_per_μm_eV": 1.83, "onset_above_band_gap_eV": 0.21, "onset_of_direct_absorption_at_10_per_μm_eV": 2.1, "direct_absorption_at_589_nm_per_μm": 10, "efficiency_of_an_ideal_solar_cell_0.5_μm_thick_by_direct_absorption_percent": 23.2}, "ground_state": {"method": "r²SCAN+rVV10", "program": "dft", "energy_above_hull_meV_per_atom": 0, "magnetic_order": "ferromagnetic", "kind_of_order_is_decided_in_this_method": false}, "notes_on_the_results": {"notes": ["Every transition is moved up by 0.89 eV, which makes the least direct gap 1.72 eV, as in HSE06. The band gap in HSE06 is 1.62 eV, and without a phonon or the flip of a spin nothing is absorbed between the two.", "The transition across r²SCAN+rVV10's least direct gap, at the zone-boundary point k = (0.5, 0.5, 0), is forbidden or nearly so: its Kane energy 2|p|²/m is under 0.01 eV. The first transition at that point whose mean Kane energy is 1 eV or more lies 1.98 eV higher.", "Some polarisation reaches 1 per μm at 1.79 eV, and at 2.09 eV all of them do, a spread of 0.30 eV. By axis, it is first reached at 1.79 eV along a, 2.09 eV along b and 1.88 eV along c.", "Up to 9 eV, the mean ε₂, smoothed by 0.1 eV, has peaks of 3.3 at 2.2 eV, 6.4 at 5.9 eV and 5.4 at 7.4 eV.", "Light of 589 nm lies above the direct gap, so the index there is the real part of a complex one, which we haven't tested and which can change fast with the wavelength. The mean index doesn't rise from 656 nm to 486, where it is 2.93 and 2.56, so it has no Abbe number.", "The mean indices, the absorption, its onsets and the efficiency are from n and k averaged over the three principal polarisations, whose permittivities are the eigenvalues of the complex tensor. The electronic permittivity is the mean of those eigenvalues in the static limit, and so needn't be the mean index squared. At 589 nm the three polarisations have indices of 2.56, 2.98 and 3.89, and coefficients 4πk/λ of 1.2, 9.3 and 19 per μm. Where the polarisations differ much, a real film or powder can be far from their mean, depending on its grains' size and orientation.", "Sunlight (AM1.5G) offers 24.8 mA/cm² above the band gap of 1.62 eV, of which a film 500 nm thick on a mirror, with no reflection at its front, absorbs 19.2 by direct transitions. With only the radiative loss of a perfect absorber with that gap, a film's efficiency would be 23.2%. That is as uncertain as the absorption near the edge.", "The shift exceeds the gap that it corrects, so the strength of the absorption near the edge is uncertain. Where that absorption is strong, the index is uncertain too, even at long wavelengths. In a magnet one shift for all transitions is crude, and those within an ion's own shell, which colour many such crystals, are missing. With Np, spin–orbit coupling could lower the edge by anything from almost nothing to about 1.2 eV, and no value from this spectrum is corrected for that. If p, d or f levels of Np form a band edge, spin–orbit coupling mixes them, which can brighten a weak or forbidden transition, though not one that parity forbids, and can shrink the spread between polarisations. r²SCAN+rVV10 misplaces the f levels of Np, so the transitions from or to them are unreliable.", "The remaining notes are on the crystal's structure and ground state.", "The magnetic order is undecided, since the states that were compared may fill their orbitals differently."]}, "run_times": {"this_property": ["HSE06 single point with band energies, with its SCF unconverged, 2 runs (12 atoms, 24 k-points, bands at 5 k-points, spin-polarised): 86 s to 5.5 min each on 16 vCPUs.", "PBEsol+U single point, 2 runs (12 atoms, 10 k-points, spin-polarised): 26 s to 6.7 min each on 4 vCPUs (Intel Xeon).", "PBEsol+U search for the lowest filling of the orbitals (12 atoms, 10 k-points, spin-polarised, light settings): 9.2 min on 4 vCPUs (Intel Xeon).", "HSE06 single point with band energies (12 atoms, 24 k-points, bands at 5 k-points, spin-polarised): 38 min on 16 vCPUs (Intel Xeon).", "r²SCAN+rVV10 single point with independent-particle optics, with its SCF unconverged (12 atoms, 288 k-points, 88 empty bands, spin-polarised): 6.0 min on 16 vCPUs (Intel Xeon).", "r²SCAN+rVV10 single point with independent-particle optics (12 atoms, 288 k-points, 88 empty bands, k·p interpolation between the k-points, spin-polarised): 30 min on 32 vCPUs (Intel Xeon).", "r²SCAN+rVV10 single point with independent-particle optics (12 atoms, 288 k-points, 1 k-point for the optics, 44 empty bands, spin-polarised): 24 min on 16 vCPUs (Intel Xeon).", "Together these used 37 vCPU-hours."]}}